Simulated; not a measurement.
{"formula": "Mg2Ge2As3P", "space_group": "C2", "property": "surface energy and band edges", "of": {"face": "(1 1 0)", "terminations": ["half a plane of As, with Mg at 0.68 Å beneath it as cut", "half a plane of As, with Mg at 0.58 Å beneath it as cut"]}, "method": {"name": "r²SCAN on a slab, with HSE06 for the band edges that are marked so", "program": "dft", "known_error": "In our tests on ten faces, ionisation energies were on average 0.4 eV off in HSE06 and 0.8 in r²SCAN, and up to 1.1 and 1.7 too low (MgO), and seven faces' affinities 0.3 and 0.4 eV off on average, and up to 0.9 and 1.2; the surface energy is untested."}, "notes": ["The band edges are the crystal's own, and leave out the face's states in the gap, which either side may hold.", "The cut leaves half of one plane on each side, and a face that ends in a whole plane can have very different values.", "The cut breaks 5.4 Mg–As (2.60 to 2.62 Å), 2.7 Ge–As (2.43 Å) and 2.7 Mg–P (2.55 Å) bonds per nm², for the two new faces together.", "The slab's two sides differ, so its energy and stress are their means, and any pair of numbers is in the order of the terminations.", "The slab is bare and stoichiometric. A learned potential (PET-OMat) chose its cut and starting positions, from which r²SCAN relaxed it, with its middle held. A reconstruction may have been missed.", "The remaining notes are on the crystal's structure and ground state.", "The gap in r²SCAN is typically 20 to 30% too narrow, by our tests."], "caution": "Some of these results are doubtful; see the notes after them.", "values": {"mean_surface_energy_J_per_m2": 0.8, "ionisation_energy_eV": [4.83, 4.6], "electron_affinity_eV": [3.37, 3.14], "ionisation_energy_hse06_eV": [5.02, 4.79], "electron_affinity_hse06_eV": [3.25, 3.02], "empty_surface_states_below_conduction_bottom_eV": 0.47, "mean_tensile_surface_stress_averaged_over_directions_N_per_m": 2.2, "outer_atoms_move_out_from_slab_middle_A": [{"As": -0.32}, {"As": -0.26}]}, "structure": {"cell": {"a": 12.411, "b": 5.931, "c": 5.892, "beta": 117.86}, "sites": [["Mg", "4c", 0.1209, 0, 0.8637], ["Ge", "4c", 0.1235, 0.488, 0.3786], ["As", "2a", 0, 0.7149, 0], ["As", "4c", 0.2501, 0.7412, 0.727], ["P", "2b", 0, 0.2741, 0.5]], "relaxed_in": "r²SCAN", "starting_structure": "a calculated one from the Open Quantum Materials Database", "slab": {"atoms": 64, "thickness_A": 20.9, "surface_cell": {"a": 6.88, "b": 10.85, "gamma": 100.1}}}, "ground_state": {"method": "r²SCAN", "program": "dft", "energy_above_hull_meV_per_atom": 12, "magnetic_order": "none"}, "notes_on_the_results": {"notes": ["Those differ slightly, which adds to the error of any difference between the runs, and can by itself fail a check.", "Relaxing forms new As–P bonds of 2.42 Å.", "It moves As atoms by up to 1.2 Å, so the values are of a face that has rearranged, and may no longer end as it was cut."]}, "run_times": {"this_property": ["The learned potential PET-OMat, first guess at the structure, which DFT may not use (8 atoms): 10 s on 4 vCPUs (Intel Xeon).", "The learned potential PET-OMat, screening and relaxations of candidate slabs, 4 runs (at most 128 atoms): from 40 s (1 face) to 5.1 min (15 faces) on 16 vCPUs (AMD EPYC), summing to 7.8 min.", "r²SCAN relaxation in a fixed cell, 2 runs (48 atoms, cell with vacuum): 1.8 min (3 k-points, 6 steps) and 2.1 min (6 k-points, 7 steps) on 4 vCPUs.", "r²SCAN relaxation in a fixed cell, 4 runs (cell with vacuum): from 71 s (48 atoms, 6 k-points, 6 steps) to 2.2 min (64 atoms, 12 k-points, 6 steps) on 16 vCPUs (AMD EPYC), summing to 6.8 min.", "r²SCAN single point, 8 runs: from 13 s (8 atoms, 60 k-points) to 2.7 min (48 atoms, 10 k-points, cell with vacuum) on 4 vCPUs, summing to 7.9 min.", "r²SCAN single point, 16 runs: from 21 s (16 atoms, 105 k-points) to 4.1 min (64 atoms, 40 k-points, cell with vacuum) on 16 vCPUs (AMD EPYC), summing to 20 min.", "r²SCAN single point with band energies, 3 runs (cell with vacuum): from 2.7 min (64 atoms, 15 k-points, bands at 17 k-points) to 3.1 min (72 atoms, 10 k-points, bands at 18 k-points) on 16 vCPUs (AMD EPYC), summing to 8.8 min.", "r²SCAN single point with band energies, 2 runs (8 atoms, bands at 1 k-point): 10 s (42 k-points) and 12 s (75 k-points) on 4 vCPUs (AMD EPYC).", "HSE06 single point with band energies (8 atoms, 75 k-points, bands at 3 k-points): 48 s on 16 vCPUs (Intel Xeon).", "HSE06 single point, 2 runs (48 atoms, cell with vacuum): 59 min (6 k-points) and 60 min (3 k-points) on 16 vCPUs (AMD EPYC).", "HSE06 single point (48 atoms, 6 k-points, cell with vacuum): 3.0 min on 16 vCPUs (AMD EPYC).", "Together these used 45 vCPU-hours.", "These runs were for 5 cuts of its faces together."]}}